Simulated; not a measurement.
{"fragment": "Ru(acac)(CO)2", "formula": "RuC7H7O4", "abbreviations": {"acac": "acetylacetonate, C5H7O2"}, "face": "CsCl-type RuSi(110)", "about": "Part of a network of reactions for the thermal atomic layer deposition of RuSi on itself. The slab was cut from the crystal at rev-vdW-DF2's lattice (a = 2.931 Å), and is 6.3 Å thick, with its lowest 50% of atoms held and Ru and Si outermost. In rev-vdW-DF2 it had the lowest surface energy of 8 endings of 5 low-index faces that aren't polar, each in its smallest cell, at chemical potentials midway between those of the film's equilibria with its two neighbouring solids. In rev-vdW-DF2's tests of this slab with Cl, CO and an adatom, a finer k-mesh than the energies' moved an energy of adsorption by up to 0.03 eV (1.5%), a wider cell (where the site was the same) by 0.02 eV (1.1%), and more held layers by 0.04 eV (2.2%), where the percentages are of those energies' mean size. The film is taken to be this form of the crystal, though it may grow in another, or be amorphous.", "method": "Plane-wave PAW DFT. rev-vdW-DF2 made the structures and vibrations, from starts that learned potentials proposed, and r²SCAN+rVV10, optB88-vdW and RPBE are single points on those structures. optB88-vdW is close kin to rev-vdW-DF2, so their agreement shows little, and RPBE has no dispersion, so it binds large fragments too weakly. A star marks what is adsorbed. Each fragment is alone in its cell on a clean face, where a film that grows is crowded and rough. Energies are electronic, with no zero-point energy unless they say so. The slab is Ru56Si56, with its lowest 56 atoms held, in a cell of 1.70 nm² by 25 Å, with a dipole correction. Its k-mesh is 2×2 shifted for structures and 3×3 for energies, which are extrapolated from a Gaussian smearing of 0.2 eV. Each energy had a search for lower electronic states. rev-vdW-DF2's also tested for a magnet, and the other methods have spin only where it found one. Free molecules and solids were relaxed in rev-vdW-DF2 too, in cells and meshes of their own, and each method has one cutoff for them and the slab. Atoms count as bonded within 1.22 times the sum of their covalent radii plus 0.1 Å, and hollows of different stacking aren't told apart. Wavenumbers are with the slab held still, so by the reduced mass the stretch of a bond to one of its atoms is too low, by up to about half where that atom is much the lighter.", "search": "The learned potential PET-MAD relaxed 112 starts, which were made by docking it at random sites. It then tried 96 changes to the lowest. Another learned potential relaxed 144 more starts. DFT relaxed 4 of the proposed structures.", "known_errors": ["Against 9 binding energies of H, O and small molecules on Ru, Rh and Ir, derived from measurements, the mean absolute error was 0.33 eV (29% of the mean size) in rev-vdW-DF2, 0.49 (43%) in r²SCAN+rVV10, 0.33 (29%) in optB88-vdW and 0.29 (25%) in RPBE. In rev-vdW-DF2, all of them were too strong. RPBE's error is mostly that of NH₃ and two alkanes, which it binds too weakly or not at all. In rev-vdW-DF2, 7 differences between them of over 0.2 eV (0.61 on average) were 25% off, and 100% had the right sign. So rev-vdW-DF2 missed our pass mark (0.2 eV and 25%, with differences under 50% off and 85% right in sign). Trends between faces are barely tested. No measured case had a halogen, a precursor or a large ligand, or was on Mo or a compound.", "In all 26 whole reactions that were checked against tabulated enthalpies (of metal halides, carbonyls and RuO₄), all four methods put the way from the gaseous precursor to the film too far uphill, by a mean 1.6 to 1.9 eV a molecule (47% to 57% of the mean size). Their spread doesn't show this error, and how it's shared among the steps is unknown.", "A random 75 early fragments were searched again, about three times as hard and from another seed. In rev-vdW-DF2 that found a state over 0.1 eV lower (3% of a mean formation energy) in 6 of them, by at most 0.8 eV. The larger ones among them had had about 50 to 65 starts on PET-MAD, where later ones have 112."], "first_starts_that_became_something_else_on_PET-MAD": {"Ru(acac)(CO)* + CO*": 1, "Ru(CH3C(O)CHC(CH3)OCO)(CO)*": 1}, "formation_energy_eV": {"reaction": "Ru(solid) + 7 CH4(g) + 4 H2O(g) → Ru(acac)(CO)2* + 14.5 H2(g)", "rev-vdW-DF2": 7.22, "r²SCAN+rVV10": 8.15, "optB88-vdW": 6.84, "RPBE": 10.2, "range": "3.36 eV, 41% of their mean size (1.31 eV without RPBE)", "signs": "agree"}, "in_rev-vdW-DF2": {"bonded": "Ru to 2 Ru and 1 Si; C to 1 Ru (×3)", "bonds_to_the_slab_Å": {"Ru1–Si(s)": [2.31], "Ru1–Ru(s)": [2.75, 2.86], "C8–Ru(s)": [2.42], "C16–Ru(s)": [2.1], "C18–Ru(s)": [2.04]}, "own_bonds_Å": {"C2–C6": 1.5, "Ru1–O7": 2.11, "C6–O7": 1.27, "C6–C8": 1.46, "C8–C10": 1.44, "C10–C11": 1.5, "Ru1–O15": 2.07, "C10–O15": 1.27, "Ru1–C16": 1.99, "C16–O17": 1.18, "Ru1–C18": 2.0, "C18–O19": 1.18}, "bader_charge_e": -0.72, "bader_charges_e": {"Ru1": 0.46, "C2": 0.01, "C6": 0.81, "O7": -1.1, "C8": -0.15, "C10": 0.78, "C11": 0.01, "O15": -1.1, "C16": 0.74, "O17": -1.09, "C18": 0.74, "O19": -1.09}, "work_function_eV": {"clean": 5.13, "with_it": 4.82}, "d_band_centre_of_the_bonded_atoms_when_clean_eV": -1.32, "largest_move_of_a_slab_atom_Å": 0.22, "wavenumbers_cm-1": "52 63 77 91 97 108 115 126 154 165 165 181 208 210 231 260 271 277 370 391 401 422 444 460 484 511 529 579 607 666 842 906 930 975 986 997 1006 1166 1221 1335 1340 1364 1398 1407 1420 1423 1463 1513 1781 1805 2934 2936 3000 3001 3043 3048 3058", "poses_and_their_eV_above_it_on_the_structures_mesh": [["Ru to 2 Ru and 1 Si; C to 1 Ru (×3)", 0.0], ["Ru to 2 Ru and 1 Si; C to 1 Ru (×2)", 0.01]], "structure_Å": "Ru1 0.00 0.00 2.00; C2 1.30 -3.96 3.33; H3 2.08 -4.58 2.87; H4 1.52 -3.89 4.41; H5 0.32 -4.43 3.21; C6 1.28 -2.56 2.77; O7 0.18 -1.95 2.80; C8 2.55 -1.97 2.38; H9 3.41 -2.62 2.56; C10 2.78 -0.61 2.79; C11 4.13 -0.20 3.30; H12 4.30 0.87 3.12; H13 4.93 -0.80 2.84; H14 4.16 -0.37 4.39; O15 1.86 0.27 2.88; C16 -1.99 -0.05 2.10; O17 -2.74 -0.11 3.01; C18 0.01 2.00 1.99; O19 -0.06 2.75 2.90; Si(s) 0.42 -0.91 -0.08; Ru(s) 0.27 1.85 -0.03; Ru(s) -2.05 0.09 0.00; Ru(s) 2.79 -1.75 -0.02"}, "run_times": ["a search for a fragment's poses with the learned potential PET-MAD (131 atoms): 1,262 s on 16 vCPUs (Intel Xeon).", "relaxations with a learned potential, and not DFT (131 atoms): 29 s on one shared H100.", "rev-vdW-DF2 relaxation of a slab, 5 runs (112 to 131 atoms): 51 to 1,002 s each on 16 vCPUs (AMD EPYC, Intel Xeon).", "rev-vdW-DF2 single point on a slab, with a search for lower electronic states, 4 runs (112 to 131 atoms): 32 to 483 s each on 16 vCPUs (AMD EPYC).", "r²SCAN+rVV10 single point on a slab, with a search for lower electronic states, 2 runs (112 to 131 atoms): 232 to 292 s each on 16 vCPUs (AMD EPYC).", "optB88-vdW single point on a slab, with a search for lower electronic states, 2 runs (112 to 131 atoms): 64 to 161 s each on 16 vCPUs (AMD EPYC).", "RPBE single point on a slab, with a search for lower electronic states, 2 runs (112 to 131 atoms): 51 to 221 s each on 16 vCPUs (AMD EPYC, Intel Xeon).", "rev-vdW-DF2 force constants of an adsorbate by finite differences in the DFT code, 4 runs (131 atoms): 740 to 2,833 s each on 16 vCPUs (AMD EPYC, Intel Xeon)."]}